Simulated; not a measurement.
{"formula": "HoNiGe", "space_group": "Pnma", "property": "electric field gradients and quadrupole couplings", "method": {"name": "r²SCAN", "program": "our DFT code", "known_error": "In our tests on 74 crystals, 83 quadrupole couplings of various elements lay typically 10% from the measured ones, and within 25% four times in five, though small ones can be far off."}, "notes": ["The gradients are for atoms at rest. Vzz is the tensor's principal value of largest size. A coupling is the size of eQVzz/h, for the isotope's tabulated quadrupole moment Q (Stone, IAEA, INDC(NDS)-0833, 2021).", "The gradient at Ni is less sure than the known error says. In our repeats of gradients over 0.3 × 10²¹ V/m² that passed our other checks, our DFT code's and VASP's sizes differed by over a quarter at 17 of 48 sites of Ni and 12 of 44 of Ir, against 4% of all others.", "In our tests on five metals of lanthanides with 4f in the core, each relaxed in both codes, our DFT code's and VASP's gradients at atoms other than the lanthanide and Pt differed by up to a quarter, and small ones and their asymmetries by more.", "Any hyperfine field from the 4f moments of Ho is left out.", "The remaining notes are on the crystal's structure and ground state.", "Ho is calculated as trivalent, with its 4f electrons held in the core, so their moment and levels are left out. Its PAW file is pslibrary's, regenerated with an added f projector that was set by agreement with VASP."], "caution": "Some of these results are doubtful; see the notes after them.", "structure": {"cell": {"a": 6.861, "b": 4.189, "c": 7.207}, "sites": [["Ho", "4c", 0.0081, 0.25, 0.2074], ["Ni", "4c", 0.3085, 0.25, 0.9189], ["Ge", "4c", 0.198, 0.25, 0.5892]], "relaxed_in": "r²SCAN", "starting_structure": "a calculated one from the Materials Project"}, "values": {"sites": {"Ho": {"Vzz_1e21_V_per_m2": null}, "Ni": {"Vzz_1e21_V_per_m2": 3.09, "asymmetry": 0.78, "isotope": "61Ni", "quadrupole_coupling_size_MHz": 12.1, "highest_NQR_line_MHz": 6.65}, "Ge": {"Vzz_1e21_V_per_m2": 6.59, "asymmetry": 0.26, "Vzz_axis": "towards a neighbouring Ni", "isotope": "73Ge", "quadrupole_coupling_size_MHz": 31.2, "highest_NQR_line_MHz": 5.17}}}, "ground_state": {"method": "r²SCAN", "program": "our DFT code", "energy_above_hull_meV_per_atom": 0, "magnetic_order_without_4f_moments": "none"}, "notes_on_the_results": {"notes": ["In 10²¹ V/m², Vzz comes out as +3.57 (asymmetry 0.71) at Ho. That isn't given as a value, since the 4f electrons are frozen as a round shell, which leaves out their own gradient.", "By Löwdin's projections, Ge's p orbital along the axis of Vzz holds 1.06 electrons, and the two across it 1.13 each on average. These counts move charge from anions to cations, so they compare only between sites with like neighbours, and to about 0.03 electron. In our tests an imbalance of under 0.2 electron followed the gradient poorly.", "At Ni, a coarser mesh of k-points may change the gradient by up to a quarter, or by 0.04 × 10²¹ V/m² where it is small.", "The remaining notes are on the crystal's structure and ground state.", "Learned potentials relaxed some other structures of this formula and put them higher, and DFT didn't calculate them, so one may still be lower."]}, "run_times": {"this_property": ["Our DFT code, r²SCAN single point with electric field gradients, 2 runs (12 atoms): 17 s (450 k-points) and 26 s (924 k-points) on 16 vCPUs (AMD EPYC).", "Our DFT code, r²SCAN single point (12 atoms, 450 k-points): 19 s on 16 vCPUs (AMD EPYC).", "Together these used 17 vCPU-minutes."]}}